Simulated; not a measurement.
{"formula": "Y3AlO", "space_group": "Cmcm", "property": "magnetic moments under pressure", "method": {"name": "r²SCAN, from cells of slightly less and more volume with the shape and atoms relaxed, at 0 K", "program": "dft", "known_error": "In our tests of r²SCAN on three strongly magnetic metals, the net moment's fall with pressure was within 12% of the measured one in two of them, but three times too small in YFe₂, and in 29 crystals whose d ln m/d ln V was 1 or more, another meta-GGA found no magnetic order in half, and typically differed by a factor of two in the rest."}, "caution": "The crystal's structure or ground state is in some doubt; see the notes after the results.", "values": {"log_moment_slope_with_log_volume": 0.96, "hydrostatic_bulk_modulus_GPa": 81.1}, "structure": {"cell": {"a": 3.65, "b": 12.421, "c": 9.548}, "sites": [["Y", "4c", 0, 0.0465, 0.25], ["Y", "8f", 0, 0.3734, 0.0454], ["Al", "4c", 0, 0.7447, 0.25], ["O", "4a", 0, 0, 0]], "relaxed_in": "r²SCAN", "starting_structure": "a calculated one from the Alexandria database"}, "ground_state": {"method": "r²SCAN", "program": "dft", "energy_above_hull_meV_per_atom": 36, "magnetic_order": "ferromagnetic", "kind_of_order_is_decided_in_this_method": false}, "notes_on_the_results": {"notes": ["With 2% less and more volume (steps of 0.02 in ln V), and the shape and atoms relaxed, in the same magnetic order, the pressure changes by +1.68 and −1.56 GPa, which is a bulk modulus of 81.1 GPa. Each 1% of volume changes a by 0.35%, b by 0.36% and c by 0.29%.", "The integral of the spin density's size, which is 0.14 μB per atom, changes by −1.62% when squeezed and by +2.21% when stretched, so d ln m/d ln V is 0.96. The net moment changes by −0.005 and +0.009 μB per formula unit.", "The remaining notes are on the crystal's structure and ground state.", "Another structure of this formula, one built by analogy with a form of La₃AlO, in space group Pm-3m, lies 24 meV per atom below the crystal.", "The magnetic order is undecided, since a rougher run with opposed spins, which are slight within the atomic spheres, ended near or below parallel spins and wasn't followed up. DFT often gives a metal weak moments that the real one lacks, so this one's may not be real."]}, "run_times": {"this_property": ["r²SCAN relaxation in a fixed cell, 6 runs (10 atoms, 432 k-points, spin-polarised): from 23 s (1 step) to 44 s (3 steps) on 16 vCPUs (AMD EPYC), summing to 3.4 min."]}}